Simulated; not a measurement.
{"formula": "Ni3Co2Te8", "space_group": "C2/m", "property": "orbital make-up of the electronic states", "method": {"name": "r²SCAN, with Löwdin's projections of the states", "program": "our DFT code", "known_error": "In our tests on 61 crystals, our DFT code and VASP agreed within 0.05 eV on a centre and 1 point on a share nine times in ten, but another choice of orbitals often changes a share by 10 to 60% of itself, and typically moves a centre by 0.1 eV, or by 0.3 for an early metal's d and 0.7 for a metal's p."}, "notes": ["Our DFT code projects the states on free atoms' orbitals, made orthogonal by Löwdin's method, and our own script averages over energy, so counts and shares are approximate.", "A shell's centre is the mean energy of the middle 80% of its filled states, over all its element's atoms, and its marks are the means around their 10% and 90% points. Its count includes its share of the bonds, so a formally empty shell has one too.", "Energies are from the Fermi level, and states are counted down to −12 eV, or −17 for Te 5s and Te 5p. A shell may have gaps between its marks, so its centre is a mean and needn't be a level. Weight in a distant band can pull a mark far out, and the centre too.", "Densities of states are of both spins, and are converged to about 5%, except beside narrow peaks and in dips. Those at the Fermi level are averaged over about 0.1 eV, so beside a steep edge they take in its tail.", "The rest of the states lies in shells that aren't named, such as most elements' outer s, or in no orbital, as between the atoms. Most metals' empty p shells aren't projected on, so their neighbours' counts and shares take in part of that weight.", "These states are calculated without spin–orbit coupling, which would split Te 5p."], "caution": "The crystal's structure or ground state is in some doubt; see the notes after the results.", "values": {"filled_shells": {"Ni 3d": {"electrons_per_atom": 8.8, "centre_eV": -2.43, "lower_mark_eV": -3.9, "upper_mark_eV": -1.2}, "Co 3d": {"electrons_per_atom": 8.0, "centre_eV": -1.74, "lower_mark_eV": -3.7, "upper_mark_eV": -0.8}, "Te 5s": {"electrons_per_atom": 1.9, "centre_eV": -11.77, "lower_mark_eV": -13.1, "upper_mark_eV": -8.2}, "Te 5p": {"electrons_per_atom": 4.2, "centre_eV": -3.54, "lower_mark_eV": -5.8, "upper_mark_eV": -1.0}}, "states_at_the_fermi_level_per_eV_per_atom": 0.53, "mean_states_per_eV_per_atom_in_ranges_from_the_fermi_level": {"−1.5 to 0 eV": 0.94, "−0.3 to 0 eV": 0.49, "0 to 0.3 eV": 0.57, "0 to 1.5 eV": 0.66}, "shares_at_the_fermi_level_percent": {"Te 5p": 51, "Ni 3d": 28, "Co 3d": 15, "Te 5s": 2, "the rest": 5}, "states_at_the_fermi_level_per_eV_per_atom_of_its_element": {"Ni 3d": 0.64, "Co 3d": 0.52, "Te 5s": 0.018, "Te 5p": 0.44}}, "structure": {"cell": {"a": 13.03, "b": 7.567, "c": 6.563, "beta": 111.34}, "sites": [["Ni", "2a", 0, 0, 0], ["Ni", "4h", 0, 0.2499, 0.5], ["Co", "4i", 0.2537, 0, 0.5177], ["Te", "4i", 0.1192, 0, 0.7265], ["Te", "4i", 0.3746, 0, 0.2839], ["Te", "8j", 0.127, 0.2353, 0.2798]], "relaxed_in": "r²SCAN", "starting_structure": "a calculated one from the Alexandria database"}, "ground_state": {"method": "r²SCAN", "program": "our DFT code", "energy_above_hull_meV_per_atom": 98, "magnetic_order": "antiferromagnetic", "kind_of_order_is_decided_in_this_method": false}, "notes_on_the_results": {"notes": ["Within 1.5 eV of the Fermi level the density of states, per eV and atom and averaged over about 0.1 eV, is highest (1.82) at −1.30 eV. Within 1.5 eV of the Fermi level it is lowest (0.44) at −0.25 eV.", "The remaining notes are on the crystal's structure and ground state.", "The magnetic order is undecided, since the lowest states are too close to rank with confidence. DFT often gives a metal weak moments that the real one lacks, so this one's may not be real."]}, "run_times": {"this_property": ["Our DFT code, r²SCAN single point with density of states (26 atoms, 6×6×6 k-mesh, 10×10×10 k-mesh for the density of states, spin-polarised): 4.1 min on 16 vCPUs (AMD EPYC)."]}}